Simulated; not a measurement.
{"material": "amorphous LuPrO₃ on monolayer WS₂", "family": "amorphous insulators on monolayer channels", "design": {"channel": "WS2", "host": "Lu", "guest": "Pr", "share": 0.5, "nitrogen": 0}, "what": "one periodic stack of amorphous LuPrO₃ and monolayer WS₂, with two interfaces", "formula": "Lu21Pr21W12H8O67S24", "method": "A stack is periodic, with one perfect trigonal prismatic sheet of 12 formula units between the two faces of a film of the insulator. The film was melted and quenched alone by the learned potential PET-MAD, with every mass set to 25 u, and four hydrogens on each face, which extra anions balance (two H₂O in an oxide). Restraints kept it within 21 Å, the anions apart, and each hydrogen on an anion near its face. That potential, with D3's dispersion, laid the sheet on the film and set the stack's height. Then r²SCAN+rVV10 relaxed its atoms for up to about eight steps at Γ, and r²SCAN at one other k-point lined up the sheet and the film's middle by the potentials at their atoms. The insulator's edges are medians over 6 cells of the glass alone, which PET-MAD quenched and r²SCAN relaxed. They are from PBE0 with 1/ε∞ of exact exchange, in one snapshot of PET-MAD's zero-point and 300 K vibrations. The sheet is cut from the 2H crystal, as r²SCAN+rVV10 relaxes that. Its edges are the free sheet's in HSE06, each moved as spin–orbit coupling moves r²SCAN's. The code is our DFT code, but for the crystal, the spin–orbit shifts and the glass's ε∞, which are VASP's.", "check_against_measurements": {"summary": "This method failed its check, against 20 barriers for holes by photoemission on MoS₂ and WS₂ of one or more layers. A change of insulator was 1.31 eV off (root mean square), where 0.5 was allowed and predicting no change gives 1.28. The values were 1.0 eV off, and the worst, one each of TiO₂ and ZnO, 2.5 eV. Three changes of channel on silica were 0.95 eV off, against 0.57. Six conduction edges by internal photoemission were from 0.4 eV too low to 1.4 eV too high. These figures are from before hydrogen was tethered to the anions in the melt. The channel's gap, which the barrier for electrons subtracts, is unchecked, as are the density, the permittivity and the bonds.", "properties": {}}, "known_limit": "Where our DFT code holds a lanthanide's 4f shell in the core, it uses pslibrary's PAW files with an added f projector. That projector was set by agreement with VASP, so a repeat in VASP isn't wholly independent.", "caveats": ["The barriers rest on the dipoles of the film's faces, which the potential and the assumed amount of hydrogen set, and the standard errors leave that out. The potential feels no long-range field, and nothing keeps a film unpolarised. So a stack's barriers are for the film's middle, between faces whose own can differ by 2 eV. An insulator that is grown on a sheet may meet it quite differently, and its screening of the sheet's gap isn't included.", "A stack has a gap if r²SCAN gives it over 0.3 eV at its one k-point. The others are averaged in, and the mean is unsound if they are the majority.", "The learned potential treated Pr as La. DFT has Pr with its 4f shell in the core, so the edges leave out any 4f levels.", "By our own rule, a cell is partly crystallised if its cations' strongest Bragg peak is over half a perfect crystal's. Glassy ones have 0.15 to 0.4 of it, and some lie between.", "The hybrid's gaps of these glasses can miss those of real films by about 2 eV either way. Silica's is 9.9 eV against a measured 8.9 (Afanas'ev and Stesmans, 2000).", "The quick quench leaves defects in some films, such as molecules of water, or silicon with under four anions."], "this_stack": {"electron_barrier_ev": 3.322, "hole_barrier_ev": -0.111, "r2scan_gap_at_one_k_point_ev": 1.014}, "mean_of_all_stacks": {"electron_barrier_ev": 3.296, "hole_barrier_ev": -0.086, "percent_with_a_gap": 100.0}, "partly_crystallised": false, "strongest_bragg_peak_of_the_cations": 0.382, "closest_pair_across_without_hydrogen": {"atoms": "S–O", "angstrom": 2.84}, "hydrogens_on_no_anion": 0, "oxygens_with_two_or_more_hydrogens": 0, "quench_ps": 15.3, "structure_from_learned_potential": {"lattice_angstrom": [[10.97, 0.0, 0.0], [-5.485, 9.5, 0.0], [0.0, 0.0, 24.374]], "sites_fractional": [["W", 0.164, 0.7023, 0.0555], ["S", 0.8311, 0.3677, 0.9902], ["S", 0.8309, 0.368, 0.119], ["W", 0.3299, 0.0341, 0.0556], ["S", 0.9966, 0.7007, 0.9917], ["S", 0.9939, 0.7018, 0.1176], ["W", 0.1622, 0.1995, 0.0539], ["S", 0.8309, 0.8684, 0.989], ["S", 0.8287, 0.8676, 0.1173], ["W", 0.3305, 0.5363, 0.0531], ["S", 0.9971, 0.2015, 0.9905], ["S", 0.9959, 0.1999, 0.1183], ["W", 0.4966, 0.8682, 0.054], ["S", 0.1635, 0.5385, 0.9916], ["S", 0.1645, 0.5342, 0.1185], ["W", 0.4979, 0.3687, 0.0535], ["S", 0.1648, 0.0337, 0.9903], ["S", 0.163, 0.0356, 0.1193], ["W", 0.6639, 0.7004, 0.0529], ["S", 0.3292, 0.3675, 0.9895], ["S", 0.3289, 0.3692, 0.1157], ["W", 0.8297, 0.0343, 0.0537], ["S", 0.497, 0.7022, 0.9888], ["S", 0.4981, 0.7014, 0.1166], ["W", 0.6647, 0.2015, 0.0543], ["S", 0.3291, 0.8683, 0.991], ["S", 0.3305, 0.8674, 0.1195], ["W", 0.8281, 0.5325, 0.0544], ["S", 0.496, 0.1997, 0.9905], ["S", 0.4987, 0.2039, 0.1183], ["W", 0.9971, 0.8697, 0.0542], ["S", 0.6637, 0.533, 0.9893], ["S", 0.6623, 0.5347, 0.118], ["W", 0.9969, 0.3679, 0.0548], ["S", 0.6631, 0.0346, 0.9896], ["S", 0.6638, 0.0342, 0.118], ["O", 0.042, 0.8244, 0.7337], ["O", 0.7529, 0.4606, 0.2642], ["O", 0.3202, 0.4444, 0.6626], ["O", 0.1334, 0.7559, 0.8729], ["Lu", 0.9183, 0.4045, 0.2709], ["Lu", 0.9168, 0.9505, 0.7339], ["O", 0.3766, 0.5324, 0.5479], ["Lu", 0.404, 0.8894, 0.483], ["O", 0.3845, 0.5704, 0.3335], ["O", 0.7212, 0.9016, 0.242], ["Lu", 0.4691, 0.1099, 0.5942], ["Pr", 0.9994, 0.9993, 0.534], ["O", 0.6718, 0.1418, 0.5947], ["O", 0.607, 0.0565, 0.4614], ["Pr", 0.496, 0.2648, 0.7506], ["O", 0.92, 0.7369, 0.393], ["Pr", 0.3342, 0.658, 0.6185], ["Pr", 0.0555, 0.5615, 0.6982], ["Lu", 0.2715, 0.8191, 0.2608], ["O", 0.9928, 0.5118, 0.7884], ["O", 0.1272, 0.4259, 0.4096], ["O", 0.9842, 0.1683, 0.4691], ["O", 0.6905, 0.3664, 0.4086], ["Lu", 0.9249, 0.4303, 0.4005], ["O", 0.2907, 0.1895, 0.865], ["O", 0.3626, 0.027, 0.4219], ["Pr", 0.8296, 0.2587, 0.7823], ["O", 0.2595, 0.2917, 0.3274], ["Pr", 0.6982, 0.9299, 0.6157], ["O", 0.8571, 0.2579, 0.3502], ["Lu", 0.8468, 0.0981, 0.2919], ["O", 0.1823, 0.7294, 0.45], ["Pr", 0.2265, 0.6181, 0.8299], ["Lu", 0.4276, 0.3924, 0.5959], ["O", 0.1061, 0.0143, 0.4452], ["Pr", 0.7937, 0.8505, 0.4047], ["O", 0.1498, 0.7152, 0.6248], ["O", 0.8844, 0.1413, 0.862], ["O", 0.4019, 0.3557, 0.2331], ["O", 0.811, 0.8309, 0.6614], ["Lu", 0.1506, 0.2628, 0.8421], ["O", 0.7597, 0.887, 0.5148], ["O", 0.9689, 0.7863, 0.5753], ["O", 0.5245, 0.7663, 0.6776], ["O", 0.6845, 0.9552, 0.3497], ["O", 0.3705, 0.023, 0.7826], ["Pr", 0.8052, 0.5865, 0.7855], ["Pr", 0.1518, 0.9231, 0.6518], ["Pr", 0.8009, 0.1774, 0.5111], ["O", 0.6457, 0.1818, 0.7194], ["O", 0.679, 0.6877, 0.331], ["O", 0.1076, 0.4565, 0.5858], ["Lu", 0.5562, 0.6926, 0.5074], ["O", 0.4878, 0.8305, 0.557], ["Pr", 0.1754, 0.392, 0.5029], ["O", 0.0283, 0.5686, 0.3352], ["O", 0.6268, 0.5816, 0.5721], ["Pr", 0.6973, 0.4632, 0.496], ["O", 0.2628, 0.4365, 0.7931], ["O", 0.724, 0.1933, 0.2558], ["Lu", 0.7944, 0.6458, 0.6269], ["O", 0.8244, 0.4827, 0.5838], ["Lu", 0.2649, 0.436, 0.268], ["Pr", 0.1589, 0.948, 0.8184], ["Lu", 0.7499, 0.3207, 0.6495], ["O", 0.0766, 0.0859, 0.6734], ["O", 0.6292, 0.603, 0.4471], ["O", 0.1063, 0.4093, 0.8845], ["O", 0.5235, 0.2925, 0.6464], ["Lu", 0.5753, 0.2534, 0.243], ["O", 0.3691, 0.6734, 0.2351], ["O", 0.2763, 0.6754, 0.734], ["Pr", 0.8879, 0.684, 0.2998], ["O", 0.6865, 0.3482, 0.8078], ["O", 0.4326, 0.7223, 0.446], ["O", 0.218, 0.228, 0.561], ["Lu", 0.0846, 0.2687, 0.6392], ["O", 0.9138, 0.422, 0.4874], ["Pr", 0.5031, 0.4411, 0.3688], ["O", 0.4985, 0.2799, 0.5327], ["Pr", 0.0447, 0.631, 0.5421], ["O", 0.8194, 0.5241, 0.694], ["O", 0.3173, 0.3166, 0.4385], ["O", 0.3803, 0.9738, 0.661], ["O", 0.8391, 0.8089, 0.8115], ["Lu", 0.1428, 0.8676, 0.3997], ["Lu", 0.2724, 0.6403, 0.3866], ["Lu", 0.3212, 0.1471, 0.4805], ["O", 0.4865, 0.7515, 0.8097], ["O", 0.9178, 0.1252, 0.5854], ["Lu", 0.1084, 0.2115, 0.3941], ["O", 0.9807, 0.0391, 0.3387], ["O", 0.9381, 0.3145, 0.6877], ["O", 0.062, 0.6325, 0.2322], ["Pr", 0.4863, 0.9236, 0.736], ["O", 0.3816, 0.8251, 0.331], ["O", 0.0725, 0.0916, 0.7912], ["O", 0.1425, 0.8771, 0.3096], ["Pr", 0.2375, 0.1071, 0.2779], ["Lu", 0.5498, 0.7745, 0.3015], ["Lu", 0.429, 0.5772, 0.7383], ["O", 0.3031, 0.9795, 0.5385], ["O", 0.0461, 0.309, 0.2574], ["O", 0.7519, 0.0007, 0.7636], ["Pr", 0.7063, 0.8843, 0.8457], ["O", 0.3751, 0.0323, 0.2347], ["Pr", 0.5864, 0.1176, 0.3714], ["O", 0.4765, 0.2268, 0.3192], ["O", 0.5755, 0.5118, 0.7546], ["H", 0.7202, 0.904, 0.2027], ["H", 0.0447, 0.6348, 0.1935], ["H", 0.3956, 0.6846, 0.1968], ["H", 0.4187, 0.3811, 0.1948], ["H", 0.0445, 0.401, 0.9137], ["H", 0.0935, 0.7342, 0.9093], ["H", 0.8854, 0.1806, 0.8974], ["H", 0.3612, 0.2177, 0.8931]]}, "structure_after_r2scan": {"lattice_angstrom": [[10.97, 0.0, 0.0], [-5.485, 9.5, 0.0], [0.0, 0.0, 24.374]], "sites_fractional": [["W", 0.1335, 0.7262, 0.0514], ["S", 0.8, 0.3914, 0.9871], ["S", 0.8001, 0.3922, 0.1165], ["W", 0.2994, 0.0575, 0.0523], ["S", 0.9656, 0.7253, 0.9872], ["S", 0.9652, 0.7257, 0.1153], ["W", 0.1325, 0.2248, 0.0518], ["S", 0.8003, 0.893, 0.9864], ["S", 0.7986, 0.8905, 0.1153], ["W", 0.2993, 0.5585, 0.05], ["S", 0.9653, 0.2247, 0.9885], ["S", 0.9652, 0.2244, 0.1167], ["W", 0.4656, 0.8927, 0.0507], ["S", 0.132, 0.5603, 0.9873], ["S", 0.1354, 0.559, 0.1154], ["W", 0.4665, 0.392, 0.0517], ["S", 0.1334, 0.0585, 0.9875], ["S", 0.1324, 0.0583, 0.1166], ["W", 0.6335, 0.7247, 0.0502], ["S", 0.2997, 0.3903, 0.9869], ["S", 0.2985, 0.3938, 0.1151], ["W", 0.7985, 0.058, 0.0518], ["S", 0.4662, 0.7259, 0.9857], ["S", 0.4672, 0.7256, 0.1136], ["W", 0.6341, 0.2248, 0.0517], ["S", 0.299, 0.8931, 0.9867], ["S", 0.2996, 0.8906, 0.1163], ["W", 0.7986, 0.5577, 0.0514], ["S", 0.4664, 0.2243, 0.9878], ["S", 0.4677, 0.2247, 0.1162], ["W", 0.9662, 0.8928, 0.0513], ["S", 0.6324, 0.5567, 0.9864], ["S", 0.6331, 0.5596, 0.1159], ["W", 0.9665, 0.3921, 0.052], ["S", 0.6334, 0.0593, 0.9866], ["S", 0.6316, 0.0569, 0.1163], ["O", 0.0502, 0.8122, 0.7243], ["O", 0.7605, 0.4526, 0.2677], ["O", 0.3274, 0.4323, 0.6632], ["O", 0.1572, 0.7549, 0.8755], ["Lu", 0.9353, 0.4053, 0.2711], ["Lu", 0.9464, 0.9441, 0.7195], ["O", 0.4004, 0.5328, 0.5537], ["Lu", 0.4114, 0.8776, 0.488], ["O", 0.4033, 0.5709, 0.3371], ["O", 0.7188, 0.9108, 0.2435], ["Lu", 0.4953, 0.1073, 0.5911], ["Pr", 0.9973, 0.9882, 0.5438], ["O", 0.7022, 0.1621, 0.5905], ["O", 0.608, 0.0548, 0.4695], ["Pr", 0.5048, 0.2385, 0.7433], ["O", 0.9252, 0.6866, 0.393], ["Pr", 0.353, 0.6563, 0.6201], ["Pr", 0.065, 0.5835, 0.7095], ["Lu", 0.2697, 0.8044, 0.2688], ["O", 0.996, 0.5025, 0.7992], ["O", 0.1297, 0.4201, 0.4092], ["O", 0.0183, 0.1736, 0.4736], ["O", 0.6891, 0.3609, 0.408], ["Lu", 0.9312, 0.4512, 0.3997], ["O", 0.2735, 0.1536, 0.8677], ["O", 0.3623, 0.0107, 0.4265], ["Pr", 0.8462, 0.251, 0.776], ["O", 0.2783, 0.2956, 0.3299], ["Pr", 0.6944, 0.9544, 0.6341], ["O", 0.862, 0.2692, 0.3489], ["Lu", 0.8566, 0.0992, 0.2976], ["O", 0.1838, 0.7104, 0.4543], ["Pr", 0.2477, 0.609, 0.8359], ["Lu", 0.438, 0.3815, 0.596], ["O", 0.0894, 0.9728, 0.4516], ["Pr", 0.8252, 0.8466, 0.4087], ["O", 0.1651, 0.6959, 0.6283], ["O", 0.8968, 0.1439, 0.8594], ["O", 0.3941, 0.3349, 0.2298], ["O", 0.8221, 0.8426, 0.6486], ["Lu", 0.1484, 0.2429, 0.8426], ["O", 0.7822, 0.89, 0.5002], ["O", 0.9968, 0.7847, 0.5788], ["O", 0.5281, 0.7434, 0.6862], ["O", 0.7023, 0.9589, 0.3573], ["O", 0.3568, 0.0067, 0.773], ["Pr", 0.788, 0.551, 0.7894], ["Pr", 0.1925, 0.9179, 0.6434], ["Pr", 0.8233, 0.1695, 0.51], ["O", 0.663, 0.1606, 0.7129], ["O", 0.6985, 0.6917, 0.3304], ["O", 0.1209, 0.4455, 0.5791], ["Lu", 0.5813, 0.695, 0.5123], ["O", 0.5194, 0.8376, 0.5625], ["Pr", 0.2112, 0.4001, 0.4996], ["O", 0.0711, 0.5755, 0.3308], ["O", 0.6452, 0.5727, 0.5713], ["Pr", 0.7023, 0.4484, 0.4986], ["O", 0.2606, 0.4188, 0.7955], ["O", 0.7456, 0.1943, 0.2487], ["Lu", 0.8115, 0.6493, 0.6264], ["O", 0.838, 0.4841, 0.5849], ["Lu", 0.2797, 0.4337, 0.2713], ["Pr", 0.1471, 0.9225, 0.8148], ["Lu", 0.7752, 0.3283, 0.6486], ["O", 0.1088, 0.0848, 0.6679], ["O", 0.6426, 0.5991, 0.4489], ["O", 0.1306, 0.4006, 0.8955], ["O", 0.5304, 0.2765, 0.6462], ["Lu", 0.5873, 0.2448, 0.2463], ["O", 0.375, 0.6701, 0.2393], ["O", 0.2876, 0.667, 0.7438], ["Pr", 0.8951, 0.6809, 0.3], ["O", 0.6855, 0.31, 0.8072], ["O", 0.4229, 0.6945, 0.4568], ["O", 0.2274, 0.2235, 0.5608], ["Lu", 0.1002, 0.272, 0.6357], ["O", 0.9073, 0.4116, 0.4855], ["Pr", 0.5214, 0.4393, 0.3731], ["O", 0.4985, 0.2672, 0.5327], ["Pr", 0.0548, 0.612, 0.5437], ["O", 0.8166, 0.5165, 0.6974], ["O", 0.3248, 0.3013, 0.4384], ["O", 0.421, 0.9521, 0.6558], ["O", 0.8668, 0.7806, 0.8177], ["Lu", 0.1463, 0.847, 0.4042], ["Lu", 0.2814, 0.6316, 0.3887], ["Lu", 0.3134, 0.1293, 0.4844], ["O", 0.5057, 0.7675, 0.8224], ["O", 0.917, 0.1163, 0.5918], ["Lu", 0.1193, 0.2184, 0.3943], ["O", 0.9984, 0.0416, 0.3389], ["O", 0.9643, 0.3367, 0.6877], ["O", 0.0575, 0.6379, 0.229], ["Pr", 0.4906, 0.9032, 0.7432], ["O", 0.3949, 0.8261, 0.3371], ["O", 0.049, 0.0649, 0.7938], ["O", 0.1428, 0.8699, 0.3135], ["Pr", 0.2515, 0.1028, 0.2853], ["Lu", 0.5653, 0.7786, 0.3084], ["Lu", 0.4237, 0.5478, 0.7368], ["O", 0.3103, 0.9661, 0.5444], ["O", 0.0607, 0.3072, 0.259], ["O", 0.7671, 0.9845, 0.7494], ["Pr", 0.7504, 0.8924, 0.8339], ["O", 0.3796, 0.0163, 0.2356], ["Pr", 0.5933, 0.1139, 0.3801], ["O", 0.4859, 0.2148, 0.3211], ["O", 0.561, 0.4773, 0.7607], ["H", 0.6897, 0.9491, 0.2141], ["H", 0.0359, 0.6477, 0.1916], ["H", 0.4017, 0.6872, 0.2011], ["H", 0.4069, 0.3525, 0.191], ["H", 0.039, 0.3925, 0.8983], ["H", 0.0641, 0.6879, 0.8879], ["H", 0.8792, 0.178, 0.8933], ["H", 0.3685, 0.191, 0.8806]]}, "definitions": "The barrier for holes is the channel's valence edge less the insulator's, and that for electrons is the insulator's conduction edge less the channel's. By our own rule, the glass's valence edge passes over one filled level for every 20 anions, which in oxides usually puts it 0.2 to 0.7 eV under the highest, and with nitrogen can put it further. Its conduction edge passes over up to as many empty levels that are spread over fewer than ten atoms.", "run_times": ["r²SCAN and HSE06 on the channel in our DFT code, 2 runs (3 to 12 atoms): 22 to 28 s each on 16 vCPUs (AMD EPYC, Intel Xeon).", "melt, quench and vibrations of the glass with PET-MAD, 6 runs (95 atoms): 1,451 to 1,990 s each on 4 vCPUs (AMD EPYC).", "r²SCAN relaxation of the glass in our DFT code, 6 runs (95 atoms): 149 to 1,392 s each on 16 vCPUs (AMD EPYC, Intel Xeon).", "levels of the glass in our DFT code, once with HSE06 and twice with dielectric-dependent PBE0, 6 runs (95 atoms): 384 to 648 s each on 16 vCPUs (AMD EPYC).", "melt and quench of the film with PET-MAD, 16 runs (117 atoms): 1,520 to 2,003 s each on 4 vCPUs (AMD EPYC).", "relaxation of the sheet on the film with PET-MAD and D3, 16 runs (153 atoms): 268 to 1,030 s each on 4 vCPUs (AMD EPYC, Intel Xeon).", "r²SCAN+rVV10 relaxation of the stack in our DFT code, 15 runs (153 atoms): 112 to 202 s each on 16 vCPUs (AMD EPYC).", "r²SCAN+rVV10 relaxation of the stack in our DFT code, with no result as it stopped with an error, 2 runs: 18 s each on 16 vCPUs (AMD EPYC)."]}